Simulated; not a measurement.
{"formula": "V2MoPd9", "space_group": "P4/mmm", "property": "magnetocrystalline anisotropy and orbital moments", "method": {"name": "r²SCAN with spin–orbit coupling, in the projected form, by second variation, summed by tetrahedra", "program": "dft", "known_error": "On 20 ferromagnetic metals in our tests, given their measured structures and orders, it had the measured easy direction for 16 and the anisotropy constant within a factor of two for 10, but another order can reverse its sign. r²SCAN has no unique form for spins that can tilt. On 60 random magnets with small cells, in the DFT code but with smearing, older PAW data and coarser k-meshes, the spin–orbit part in its multicollinear form, which we trust less, differed from the projected form's by a median of 21%, and had the other sign for 6. In the projected form, second variation came within 10% of self-consistent runs for 56 of the 58 of those that had both."}, "notes": ["In the calculated order, spins are opposed in all of the V–V pairs at 3.77 Å and in all of the Mo–Mo pairs at 3.91 Å. The real crystal's pattern can be another.", "The anisotropy is for 0 K, and includes the dipolar energy. We haven't tested the orbital moments against measurements.", "The remaining notes are on the crystal's structure and ground state.", "r²SCAN can give a metal moments that are too large, or that the real one lacks, and can choose the wrong order."], "structure": {"cell": {"a": 3.911, "c": 11.612}, "sites": [["V", "2g", 0, 0, 0.3379], ["Mo", "1a", 0, 0, 0], ["Pd", "1c", 0.5, 0.5, 0], ["Pd", "2e", 0, 0.5, 0.5], ["Pd", "2h", 0.5, 0.5, 0.3331], ["Pd", "4i", 0, 0.5, 0.1672]], "relaxed_in": "r²SCAN", "starting_structure": "a calculated one from the Alexandria database"}, "values": {"anisotropy_constant_MJ_per_m3": 0.35, "anisotropy_energy_meV_per_magnetic_atom": 0.13, "easy_axis": "c", "direction_is_clear_of_the_k_point_error": true, "orbital_moments_μB": {"spins along c": {"V": 0.003, "Mo": -0.029}, "spins along a": {"V": -0.004, "Mo": -0.023}}}, "ground_state": {"method": "r²SCAN", "program": "dft", "energy_above_hull_meV_per_atom": 38, "magnetic_order": "antiferromagnetic"}, "notes_on_the_results": {"notes": ["Spin–orbit coupling is added to the collinear state by second variation. In r²SCAN the spin moments within atomic spheres are V ±1.91, Mo ±1.31 μB. The magnetic atoms are taken to be those of V and Mo.", "The easy axis is c. Spins at right angles to it, along a, cost 0.129 meV per magnetic atom more, so K = 0.349 MJ/m³, to within about 0.023 from the k-points and how they are summed.", "In meV per magnetic atom, the energy along a less that along c is made of +0.124 from spin–orbit coupling in second variation with smearing, +0.005 from removing the smearing and +0.000 from the dipolar fields between the atoms (without a sample's shape). Half the change in each element's spin–orbit energy is V −0.002, Mo −0.021, Pd +0.139. That splits what two elements cause together equally between them, and would add up to the first part if second order were exact.", "Orbital moments are means over a site's atoms, projected on orthogonalised (Löwdin) atomic orbitals, in second variation, and positive where parallel to the atom's spin.", "The dipolar part is summed over the spin density of the run without spin–orbit coupling. It leaves out each atom's field on itself, taking an atom to be all the points that lie nearest to it.", "In its projected form, r²SCAN sees the spin density only along the direction that is being tested, so a tilt of the spins away from that direction has no exchange field.", "The finest k-mesh has 1,176 points. The directions' energies are summed on it by tetrahedra, which have no smearing but converge more slowly with the k-mesh. The density, the spin and orbital moments and the elements' shares have a Gaussian smearing of 0.1 eV. The PAW data and the cutoff, of 495 eV, are the defaults of the DFT code."]}, "run_times": {"this_property": ["r²SCAN single point (24 atoms, 147 k-points, spin-polarised): 52 s on 8 vCPUs (Intel Xeon).", "NumPy and SciPy, dipolar sum over the spin density: 13 s on 8 vCPUs (Intel Xeon).", "r²SCAN single point with force-theorem magnetic anisotropy, continued from the converged state (24 atoms, 147 k-points, 1,176-point k-mesh for the non-self-consistent bands, spin-polarised): 7.0 min on 8 vCPUs (Intel Xeon).", "Together these used 65 vCPU-minutes."]}}